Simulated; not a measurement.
{"formula": "Ta2O5", "space_group": "Cm", "property": "orbital make-up of the electronic states", "method": {"name": "r²SCAN, with Löwdin's projections of the states", "program": "our DFT code", "known_error": "In our tests on 61 crystals, our DFT code and VASP agreed within 0.05 eV on a centre and 1 point on a share nine times in ten, but another choice of orbitals often changes a share by 10 to 60% of itself, and typically moves a centre by 0.1 eV, or by 0.3 for an early metal's d and 0.7 for a metal's p."}, "notes": ["Our DFT code projects the states on free atoms' orbitals, made orthogonal by Löwdin's method, and our own script averages over energy, so counts and shares are approximate.", "A shell's centre is the mean energy of the middle 80% of its filled states, over all its element's atoms, and its marks are the means around their 10% and 90% points. Its count includes its share of the bonds, so a formally empty shell has one too.", "What a shell has below the lowest energy that is counted, as in the 2s bands of N, O and F, is left out, so its count can be short.", "Energies are from the valence-band top, and states are counted down to −12 eV. A shell may have gaps between its marks, so its centre is a mean and needn't be a level. Weight in a distant band can pull a mark far out, and the centre too.", "The shares of the highest filled and the lowest empty state are means over any states that are degenerate with them. Those within 0.3 eV can differ, since a flatter band nearby can outweigh that state.", "The rest of the states lies in shells that aren't named, such as most elements' outer s, or in no orbital, as between the atoms. Most metals' empty p shells aren't projected on, so their neighbours' counts and shares take in part of that weight.", "These states are calculated without spin–orbit coupling, which would split Ta 5d.", "The remaining notes are on the crystal's structure and ground state.", "In a wide-gap oxide of Ti, V, Nb, Ta, Mo or W, the gap in r²SCAN is typically 0 to 15% below the measured edge of absorption, by our tests."], "caution": "The crystal's structure or ground state is in some doubt; see the notes after the results.", "values": {"filled_shells": {"Ta 5d": {"electrons_per_atom": 2.3, "centre_eV": -3.83, "lower_mark_eV": -5.7, "upper_mark_eV": -1.5}, "O 2p": {"electrons_per_atom": 4.9, "centre_eV": -2.53, "lower_mark_eV": -5.2, "upper_mark_eV": -0.5}}, "shares_within_0.3_eV_of_the_valence_band_top_percent": {"O 2p": 96, "Ta 5d": 2, "the rest": 1}, "shares_within_0.3_eV_of_the_conduction_band_bottom_percent": {"Ta 5d": 88, "O 2p": 8, "the rest": 4}, "shares_of_the_highest_filled_state_percent": {"O 2p": 97, "Ta 5d": 2, "the rest": 1}, "shares_of_the_lowest_empty_state_percent": {"Ta 5d": 89, "O 2p": 7, "the rest": 4}}, "structure": {"cell": {"a": 12.646, "b": 6.989, "c": 7.149, "beta": 121.84}, "sites": [["Ta", "2a", 0, 0, 0], ["Ta", "2a", 0.0483, 0, 0.5536], ["Ta", "2a", 0.4796, 0, 0.4523], ["Ta", "2a", 0.5438, 0, 0.0457], ["Ta", "4b", 0.2739, 0.2641, 0.0405], ["O", "2a", 0.0739, 0, 0.3191], ["O", "2a", 0.3158, 0, 0.161], ["O", "2a", 0.5091, 0, 0.7393], ["O", "2a", 0.5946, 0, 0.3662], ["O", "2a", 0.7285, 0, 0.1449], ["O", "2a", 0.8262, 0, 0.9457], ["O", "2a", 0.9562, 0, 0.7042], ["O", "4b", 0.1249, 0.208, 0.0603], ["O", "4b", 0.165, 0.1949, 0.737], ["O", "4b", 0.4238, 0.2005, 0.9943], ["O", "4b", 0.4255, 0.269, 0.3751]], "relaxed_in": "r²SCAN", "starting_structure": "a calculated one from the Materials Project"}, "ground_state": {"method": "r²SCAN", "program": "our DFT code", "energy_above_hull_meV_per_atom": 56, "magnetic_order": "none"}, "notes_on_the_results": {"notes": ["The remaining notes are on the crystal's structure and ground state.", "The crystal lies 56 meV per atom above another structure of this formula, one built by analogy with a form of Nb₂O₅, in space group C2/c.", "Another structure of this formula, one from the Materials Project in space group C2/m, lies 42 meV per atom below the crystal."]}, "run_times": {"this_property": ["Our DFT code, r²SCAN single point with density of states (21 atoms, 100 k-points, 1,089-point k-mesh for the density of states): 77 s on 16 vCPUs (AMD EPYC)."]}}